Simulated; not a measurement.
{"formula": "Cu(OH)F", "space_group": "P2_1/c", "property": "band gap", "method": {"name": "HSE06, without phonons or spin–orbit coupling", "program": "dft", "known_error": "In our tests on nine magnetic oxides of copper, HSE06's gap was always wider than the measured one, by 1.4 eV on average."}, "notes": ["Excitations within a partly filled d shell can absorb light far below this gap.", "Coordinates of k are in the reciprocal axes of the conventional cell.", "The remaining notes are on the crystal's structure and ground state.", "r²SCAN+rVV10 can choose the wrong magnetic order, or give one to a crystal that really has none."], "structure": {"cell": {"a": 5.039, "b": 6.309, "c": 5.291, "beta": 113.61}, "sites": [["Cu", "4e", 0.01, 0.1208, 0.2428], ["O", "4e", 0.174, 0.6383, 0.6613], ["H", "4e", 0.3891, 0.6368, 0.7494], ["F", "4e", 0.2722, 0.1127, 0.6275]], "relaxed_in": "r²SCAN+rVV10", "starting_structure": "a measured one from the Crystallography Open Database"}, "values": {"band_gap_eV": 4.26, "gap_type": "indirect", "valence_top_at": "zone-boundary point k = (0.5, 0, −0.5)", "conduction_bottom_at": "zone-boundary point k = (0, 0, 0.5)", "least_direct_gap_eV": 4.29, "least_direct_gap_at": "zone-boundary point k = (0.5, 0, −0.5)", "sizes_of_the_largest_moments_within_atomic_spheres_μB": {"Cu": 0.79}}, "ground_state": {"method": "r²SCAN+rVV10", "program": "dft", "energy_above_hull_meV_per_atom": 5, "band_gap_eV": 1.49, "magnetic_order": "antiferromagnetic"}, "notes_on_the_results": {"notes": ["The remaining notes are on the crystal's structure and ground state.", "The crystal lies 5 meV per atom above another structure of this formula, one from our own calculations in space group P2_12_12_1."]}, "run_times": {"this_property": ["HSE06 single point with band energies (16 atoms, 48 k-points, bands at 6 k-points, spin-polarised): 57 s on 16 vCPUs (AMD EPYC)."]}}